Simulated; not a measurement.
{"formula": "ScPO4", "space_group": "I4_1/amd", "property": "Seebeck coefficient against doping and temperature", "of": {"carriers": "holes"}, "method": {"name": "Boltzmann equation at a constant relaxation time, on r²SCAN's bands with spin–orbit coupling", "program": "The DFT code and BoltzTraP2 26.3.1", "known_error": "In our only tests with gaps over 1 eV in r²SCAN, on three oxides and TiCoSb, whose gaps reach 2.2 eV, it fell short of all 14 measured coefficients, typically by a third."}, "notes": ["BoltzTraP2 interpolated the bands from 112 k-points that symmetry leaves distinct, and misses further points near the edges by about 1 meV.", "Each mass is that of one parabolic band with as many holes and the same conductivity or Seebeck coefficient.", "The values without an axis are for grains of all orientations side by side.", "While one sign of carrier conducts, the coefficient depends on how the relaxation time changes with energy, and not on its length. The second set of values has scattering in proportion to the density of states, which in doped crystals missed measurements by more, nearly always falling short, and sometimes had the wrong sign.", "Doping only moves the Fermi level in the static crystal's bands, which is crude at 10²¹ per cm³. Phonon drag and polarons are left out, and whether the crystal can be so doped or so heated isn't calculated.", "The remaining notes are on the crystal's structure and ground state.", "The gap in r²SCAN is typically 20 to 30% too narrow, by our tests."], "caution": "Some of these results are doubtful; see the notes after them.", "structure": {"origin_choice": 2, "cell": {"a": 6.591, "c": 5.793}, "sites": [["Sc", "4a", 0, 0.75, 0.125], ["P", "4b", 0, 0.25, 0.375], ["O", "16h", 0, 0.0698, 0.2065]], "relaxed_in": "r²SCAN", "starting_structure": "a measured one from the Crystallography Open Database"}, "values": {"net_doping_per_cm3": [1e+18, 1e+19, 1e+20, 1e+21], "seebeck_coefficient_microvolt_per_K": {"300 K": [647, 449, 254, 93], "600 K": [752, 554, 358, 184], "900 K": [827, 629, 432, 247]}, "seebeck_coefficient_with_scattering_by_density_of_states_microvolt_per_K": {"300 K": [605, 408, 214, 49], "600 K": [683, 485, 288, 104], "900 K": [740, 542, 345, 158]}, "seebeck_coefficient_by_axis_microvolt_per_K": {"a": {"300 K": [641, 443, 248, 86], "600 K": [739, 540, 344, 168], "900 K": [809, 611, 414, 229]}, "c": {"300 K": [695, 497, 300, 126], "600 K": [816, 618, 421, 239], "900 K": [885, 687, 489, 296]}}, "conductivity_over_relaxation_time_1e18_per_ohm_m_s": {"300 K": [0.011, 0.11, 1.1, 10], "600 K": [0.01, 0.1, 0.99, 9.4], "900 K": [0.009, 0.09, 0.89, 8.6]}, "conductivity_over_relaxation_time_by_axis_1e18_per_ohm_m_s": {"a": {"300 K": [0.015, 0.15, 1.4, 13], "600 K": [0.012, 0.12, 1.2, 11], "900 K": [0.01, 0.1, 1.0, 9.4]}, "c": {"300 K": [0.0038, 0.038, 0.4, 5.4], "600 K": [0.0053, 0.054, 0.55, 6.2], "900 K": [0.0065, 0.065, 0.65, 6.9]}}, "fermi_level_below_the_valence_band_top_eV": {"300 K": [-0.13, -0.07, -0.01, 0.1], "600 K": [-0.32, -0.2, -0.08, 0.06], "900 K": [-0.54, -0.36, -0.18, 0.01]}, "conductivity_mass_in_electron_masses": {"300 K": [2.5, 2.6, 2.6, 2.8], "600 K": [2.8, 2.8, 2.8, 3.0], "900 K": [3.1, 3.1, 3.2, 3.3]}, "seebeck_mass_in_electron_masses": {"300 K": [3.3, 3.3, 3.3, 3.3], "600 K": [3.7, 3.7, 3.8, 4.2], "900 K": [4.4, 4.4, 4.5, 4.7]}, "highest_power_factor_over_relaxation_time_1e10_W_per_m_K2_s": {"300 K": 9.4, "600 K": 32, "900 K": 52}, "doping_at_that_power_factor_per_cm3": {"300 K": 4e+20, "600 K": 1e+21, "900 K": 1e+21}, "seebeck_coefficient_at_that_power_factor_microvolt_per_K": {"300 K": 143, "600 K": 184, "900 K": 247}, "gap_of_these_bands_eV": 5.19}, "ground_state": {"method": "r²SCAN", "program": "dft", "energy_above_hull_meV_per_atom": 0, "magnetic_order": "none"}, "notes_on_the_results": {"notes": ["The bands have a gap of 5.19 eV, against a gap of 5.19 eV without spin–orbit coupling.", "Within 0.3 eV of their top, the valence bands have maxima at Γ (one valley), at the zone-boundary point k = (0.5, 0, 0.5) (one valley, 0.23 eV lower) and at a point near k = (0.01, 0, 0.37) (2 valleys, 0.27 eV lower). Here k is in the reciprocal axes of the conventional cell. Valleys with a barrier of under 15 meV between them count as one.", "The highest power factor is sought among the dopings of 10¹⁷ to 10²¹ per cm³ that give the coefficient the carriers' own sign, and leave the Fermi level within 0.5 eV of the gap. At 600 and 900 K it is still rising at one of those limits."]}, "run_times": {"this_property": ["r²SCAN+SOC single point with band energies, 2 runs (12 atoms, 72 k-points): 10 s (bands at 40 k-points) and 15 s (bands at 102 k-points) on 16 vCPUs (AMD EPYC).", "r²SCAN+SOC single point with band energies (12 atoms, 72 k-points, bands at 10 k-points): 11 s on 4 vCPUs (AMD EPYC).", "BoltzTraP2, band interpolation and Boltzmann transport (12 atoms, 14 bands, 112 irreducible k-points): 10 s on 4 vCPUs (AMD EPYC).", "BoltzTraP2, band interpolation and search for valleys (12 atoms, 14 bands, 112 irreducible k-points): 3 s on 4 vCPUs (AMD EPYC).", "Together these used 8.3 vCPU-minutes."]}}